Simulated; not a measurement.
{"formula": "Ba2Sn3O8", "space_group": "C2/m", "property": "point defect", "of": {"defect": "La on Ba's site"}, "method": {"name": "HSE06 supercell at one k-point, with the atoms held where r²SCAN left them after a search in PBEsol, and corrected for its size", "program": "VASP 6.6.1, with our DFT code for the band gap and the permittivities, and pydefect 0.10.1 for the correction", "known_error": "Twenty donors' levels were 0.13 eV from measured ones on average, but the eight deeper than 0.1 eV were 0.3 off and the worst 1.2."}, "notes": ["Charges from +1 to −1 were calculated, in a supercell of 65 atoms whose images lie 10.2 Å apart. There, at one mean-value k-point, away from Γ, VASP relaxed ten defect structures with PBEsol, and then, with r²SCAN, the best at each charge that the defect held. A relaxation stops, often at its first step in the second functional, once it is predicted to gain under 4 meV more in the first or 8 meV in the second, and that gain is counted. One that runs out of steps may have up to 50 meV left. The size correction (after Kumagai and Oba) uses a static permittivity of 9.3 to 10.4 by axis.", "Only the nearest neighbours are listed, so longer bonds may be left out.", "The remaining notes are on the crystal's structure and ground state.", "The gap in r²SCAN is typically 20 to 30% too narrow, by our tests."], "caution": "Some of these results are doubtful; see the notes after them.", "structure": {"cell": {"a": 12.628, "b": 6.49, "c": 5.475, "beta": 110.01}, "sites": [["Ba", "4i", 0.2822, 0, 0.832], ["Sn", "2a", 0, 0, 0], ["Sn", "4h", 0, 0.2594, 0.5], ["O", "4i", 0.0914, 0, 0.4031], ["O", "4i", 0.3966, 0, 0.5215], ["O", "8j", 0.0929, 0.2169, 0.8853]], "relaxed_in": "r²SCAN", "starting_structure": "a calculated one, made by putting other elements into a structure from the Materials Project or the Crystallography Open Database and relaxing it with the learned potential PET-OMat"}, "values": {"host_band_gap_eV": 3.87, "stable_charges": [1, 0], "further_charges_may_be_stable": true, "transition_levels": [{"charges": "+1/0", "above_valence_band_eV": 3.81, "below_conduction_band_eV": 0.05, "kind": "shallow donor"}]}, "ground_state": {"method": "r²SCAN", "program": "our DFT code", "energy_above_hull_meV_per_atom": 46, "magnetic_order": "none"}, "notes_on_the_results": {"notes": ["VASP then ran HSE06 on two of the defect's structures and on the perfect cell, with the atoms held. Those are the states that were stable in r²SCAN or might become so, with any other spin that lay lowest in PBEsol but that neither of the two could hold, and the hybrid hasn't tested any other charge. The valence-band top is the perfect cell's highest level, moved by r²SCAN's step from its k-point to the true top, and the gap of 3.9 eV is HSE06's by our DFT code. These values leave out spin–orbit coupling, which hardly changes the ground state's gap.", "As the Fermi level rises through the gap, the defect's charge goes from +1 to 0. (+1/0) is shallow: no deeper state of its electron was found, and a hydrogen-like model with a calculated band mass of 0.37 free-electron masses binds it by roughly 0.052 eV. No negative state was found to be stable in the gap (but no starting structure put a second electron into the first one's distortion).", "Counting from the valence-band top, the study from r²SCAN's energies, in the same gap, has (+1/0) at 3.78 eV. That study's energy at a charge of 0 isn't plain r²SCAN's, whose self-interaction tends to spread a carrier. The trapped electron's energy is taken from its orbital, as calculated in the same structure without that carrier. Not all of that study's levels are settled.", "At a charge of +1, it has 6 O at 2.38 to 2.69 Å, where Ba had 6 O at 2.57 to 2.87 Å.", "Where La has a partly filled d or f shell, its levels are less sure, since its structures and spins come from semilocal functionals, and a hybrid too can misplace such a shell. At a charge of −1 the extra electrons spread widely from each of the search's usual starting structures that settled in PBEsol, whose conduction band lies too low. So four distorted starting structures were relaxed again at a k-point where that band lies 0.63 eV higher. None gave a settled structure with those electrons localised in the gap. A DX centre isn't ruled out.", "A shallow level's depth isn't the hybrid's own, since the model takes its mass and permittivity from the study in r²SCAN. HSE06 often makes so wide a gap too narrow, by a few tenths of an eV or, in the widest, by over 2 eV, so levels may lie further from one edge or both than is given, and one just inside the true gap may be missed."]}, "run_times": {"this_property": ["Our DFT code, r²SCAN single point (13 atoms, 48 k-points): 6 s on 4 vCPUs (AMD EPYC 9R45).", "Our DFT code, HSE06 single point with band energies (13 atoms, 48 k-points, bands at 3 k-points): 82 s on 16 vCPUs (AMD EPYC).", "Our DFT code, r²SCAN single point with band energies (13 atoms, 100 k-points, bands at 4 k-points): 16 s on 4 vCPUs (AMD EPYC).", "Our DFT code, r²SCAN DFPT Γ-point phonons, permittivity and Born charges with their ground state (13 atoms, 48 k-points, further k-points of its own for the field's response): 29 s on 16 vCPUs (AMD EPYC).", "pydefect, finite-size charge corrections, 17 runs: 2 to 3 s each on 4 vCPUs (AMD EPYC), summing to 37 s.", "Its runs, timed or not, include those on the perfect crystal, and the semilocal search for the defect's structures."]}}